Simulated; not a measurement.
{"formula": "C36H20F4N10O8", "space_group": "P-1", "property": "orbital make-up of the electronic states", "method": {"name": "r²SCAN+rVV10, with Löwdin's projections of the states", "program": "our DFT code", "known_error": "In our tests on 61 crystals, our DFT code and VASP agreed within 0.05 eV on a centre and 1 point on a share nine times in ten, but another choice of orbitals often changes a share by 10 to 60% of itself, and typically moves a centre by 0.1 eV, or by 0.3 for an early metal's d and 0.7 for a metal's p."}, "notes": ["Our DFT code projects the states on free atoms' orbitals, made orthogonal by Löwdin's method, and our own script averages over energy, so counts and shares are approximate.", "A shell's centre is the mean energy of the middle 80% of its filled states, over all its element's atoms, and its marks are the means around their 10% and 90% points. Its count includes its share of the bonds, so a formally empty shell has one too.", "Energies are from the valence-band top, and states are counted down to −12 eV. A shell may have gaps between its marks, so its centre is a mean and needn't be a level. Weight in a distant band can pull a mark far out, and the centre too.", "The shares of the highest filled and the lowest empty state are means over any states that are degenerate with them. Those within 0.3 eV can differ, since a flatter band nearby can outweigh that state.", "The rest of the states lies in shells that aren't named, such as most elements' outer s, or in no orbital, as between the atoms."], "caution": "Some of these results are doubtful; see the notes after them.", "values": {"filled_shells": {"C 2p": {"electrons_per_atom": 2.5, "centre_eV": -6.38, "lower_mark_eV": -10.1, "upper_mark_eV": -3.0}, "H 1s": {"electrons_per_atom": 0.6, "centre_eV": -7.34, "lower_mark_eV": -10.0, "upper_mark_eV": -5.3}, "O 2p": {"electrons_per_atom": 4.3, "centre_eV": -5.13, "lower_mark_eV": -10.0, "upper_mark_eV": -2.9}, "N 2p": {"electrons_per_atom": 2.7, "centre_eV": -6.21, "lower_mark_eV": -9.8, "upper_mark_eV": -3.1}, "F 2p": {"electrons_per_atom": 5.0, "centre_eV": -7.3, "lower_mark_eV": -10.1, "upper_mark_eV": -4.6}}, "shares_within_0.3_eV_of_the_valence_band_top_percent": {"C 2p": 60, "N 2p": 34, "O 2p": 3, "F 2p": 2, "the rest": 2}, "shares_within_0.3_eV_of_the_conduction_band_bottom_percent": {"C 2p": 37, "O 2p": 37, "N 2p": 22, "the rest": 3}, "shares_of_the_highest_filled_state_percent": {"C 2p": 60, "N 2p": 34, "O 2p": 2, "F 2p": 2, "the rest": 2}, "shares_of_the_lowest_empty_state_percent": {"C 2p": 38, "O 2p": 37, "N 2p": 22, "the rest": 3}}, "structure": {"cell": {"a": 8.288, "b": 10.539, "c": 10.859, "alpha": 93.16, "beta": 108.82, "gamma": 113.05}, "sites": [["C", "2i", 0.0218, 0.3044, 0.0577], ["C", "2i", 0.1009, 0.2796, 0.9694], ["C", "2i", 0.1344, 0.3566, 0.1921], ["C", "2i", 0.162, 0.7385, 0.5444], ["C", "2i", 0.1608, 0.8501, 0.6171], ["C", "2i", 0.2401, 0.6516, 0.6033], ["C", "2i", 0.2453, 0.8737, 0.7541], ["C", "2i", 0.2914, 0.3143, 0.0155], ["C", "2i", 0.3237, 0.3882, 0.2339], ["C", "2i", 0.3227, 0.6782, 0.7414], ["C", "2i", 0.3277, 0.7913, 0.8178], ["C", "2i", 0.3662, 0.3023, 0.5622], ["C", "2i", 0.395, 0.0618, 0.4278], ["C", "2i", 0.3928, 0.579, 0.8095], ["C", "2i", 0.4126, 0.9529, 0.366], ["C", "2i", 0.4594, 0.7223, 0.2312], ["C", "2i", 0.4666, 0.2315, 0.6306], ["C", "2i", 0.4823, 0.1159, 0.5656], ["H", "2i", 0.0188, 0.2362, 0.8647], ["H", "2i", 0.0809, 0.377, 0.2658], ["H", "2i", 0.0928, 0.913, 0.5695], ["H", "2i", 0.1261, 0.7166, 0.9793], ["H", "2i", 0.2328, 0.5631, 0.5422], ["H", "2i", 0.3636, 0.3003, 0.9523], ["H", "2i", 0.3289, 0.4768, 0.7427], ["H", "2i", 0.3579, 0.5659, 0.8979], ["H", "2i", 0.3896, 0.8128, 0.9252], ["H", "2i", 0.4192, 0.431, 0.3367], ["O", "2i", -0.0031, 0.7828, 0.3498], ["O", "2i", 0.0661, 0.6054, 0.3362], ["O", "2i", 0.165, 0.0572, 0.7774], ["O", "2i", 0.2987, 0.9975, 0.9565], ["N", "2i", 0.0693, 0.7072, 0.4], ["N", "2i", 0.2364, 0.985, 0.8353], ["N", "2i", 0.2871, 0.3681, 0.5133], ["N", "2i", 0.3992, 0.3703, 0.1453], ["N", "2i", 0.4032, 0.6793, 0.1169], ["F", "2i", 0.2915, 0.119, 0.3503], ["F", "2i", 0.322, 0.9113, 0.2334]], "relaxed_in": "r²SCAN+rVV10", "starting_structure": "a measured one from the Crystallography Open Database"}, "ground_state": {"method": "r²SCAN+rVV10", "program": "our DFT code", "energy_above_hull_meV_per_atom": 489, "magnetic_order": "none"}, "notes_on_the_results": {"notes": ["What a shell has below the lowest energy that is counted, as in the 2s bands of N, O and F, is left out, so its count can be short. That limit may run through a band here, so the marks and centres of C 2p and F 2p may depend on it.", "The remaining notes are on the crystal's structure and ground state.", "Its volume ends 5% smaller than in the measured structure from which it began. The calculation leaves out thermal and zero-point expansion.", "In r²SCAN+rVV10, a gap as narrow as this crystal's is often half the real one, or less."]}, "run_times": {"this_property": ["Our DFT code, r²SCAN+rVV10 single point with density of states (78 atoms, 36 k-points, 288-point k-mesh for the density of states): 7.8 min on 16 vCPUs (Intel Xeon)."]}}